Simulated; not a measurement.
{"material": "amorphous Sc₁O₁.₂₉N₀.₁₄ on 4H-SiC", "family": "amorphous insulators on GaN and silicon carbide", "design": {"channel": "4H-SiC", "host": "Sc", "guest": null, "share": 0.4, "nitrogen": 0.1}, "what": "one periodic stack of amorphous Sc₁O₁.₂₉N₀.₁₄ and 4H-SiC(0001), with two interfaces", "formula": "Sc41C120H24N7O63Si120", "method": "Quenched from the melt with the learned potential PET-MAD, and partly relaxed in r²SCAN with the channel's inner planes held. The barriers use this stack's line-up, HSE06 edges for the channel, and dielectric-dependent PBE0 edges for the vibrating glass. The channel is two mirrored halves, whose backs are capped with hydrogen and face each other across a gap.", "check_against_measurements": {"summary": "Barriers for holes were compared with 18 photoemission values from three groups, mostly of simple oxides on GaN. A change of insulator within one group's values was 0.63 eV off, against 1.03 eV for predicting no change, but among the metal oxides alone it was hardly better than predicting no change. Barriers for electrons failed the same check (1.6 eV off, no better than no change), and oxynitrides, the interface's own dipole and the other properties are unchecked.", "properties": {"barrier for holes": {"bar": "missed, with an error in a change of 0.63 eV, where 0.5 was allowed and predicting no change gives 1.03", "least_change_taken_as_resolved": "0.65 eV"}}, "failed": {"barrier for electrons": "an error in a change of 1.63 eV, against a bar of 0.50 and 1.60 for predicting no change"}}, "known_limit": "Against 12 measured cases on GaN and SiC, ten of this method's conduction edges were within about 0.8 eV, as often high as low. MgO's was about 3 eV too low, and that of an oxide of Al and Ti 1.5 eV too high. So a change in the barrier for electrons between insulators was no better than predicting none.", "caveats": ["By our own rule, a cell is partly crystallised if its cations' strongest Bragg peak is over half a perfect crystal's. Glassy ones have 0.15 to 0.4 of it, and some lie between.", "The hybrid's gaps of these glasses can miss those of real films by about 2 eV either way. Silica's is 9.9 eV against a measured 8.9 (Afanas'ev and Stesmans, 2000), and MgO's barriers on GaN are 2.3 eV for holes and 0.1 for electrons, against a measured 1.2 and 2.8 (Supardan and colleagues, 2019)."], "quench_ps": 13.8, "partly_crystallised": false, "strongest_bragg_peak_of_the_cations": 0.355, "barriers_ev": {"electrons": 0.589, "holes": 1.329}, "r2scan_gap_at_one_k_point_ev": 2.762, "largest_force_left_ev_angstrom": 0.111, "structure_from_learned_potential": {"lattice_angstrom": [[9.228, 5.328, 0.0], [-9.228, 5.328, 0.0], [0.0, 0.0, 46.471]], "sites_fractional": [["Si", 0.0034, 0.5041, 0.5893], ["Si", 0.1685, 0.8366, 0.5905], ["Si", 0.0013, 0.0037, 0.59], ["Si", 0.1693, 0.3353, 0.5904], ["Si", 0.335, 0.6696, 0.5894], ["Si", 0.3354, 0.1698, 0.5901], ["Si", 0.5029, 0.5035, 0.5905], ["Si", 0.6703, 0.8379, 0.5898], ["Si", 0.5009, 0.002, 0.5893], ["Si", 0.6662, 0.3366, 0.5888], ["Si", 0.8352, 0.6693, 0.5899], ["Si", 0.8361, 0.1712, 0.5906], ["C", 0.1694, 0.6708, 0.5765], ["C", 0.3343, 0.0027, 0.5765], ["C", 0.1683, 0.1686, 0.5767], ["C", 0.3353, 0.5029, 0.5768], ["C", 0.5017, 0.8351, 0.5763], ["C", 0.4998, 0.3361, 0.5762], ["C", 0.6682, 0.6697, 0.5767], ["C", 0.8358, 0.0036, 0.5763], ["C", 0.6674, 0.169, 0.5764], ["C", 0.8353, 0.5023, 0.576], ["C", 0.0026, 0.8372, 0.5766], ["C", 0.0037, 0.337, 0.5764], ["Si", 0.167, 0.6674, 0.5356], ["Si", 0.3332, 0.0005, 0.5357], ["Si", 0.1667, 0.1668, 0.5358], ["Si", 0.3335, 0.5004, 0.5358], ["Si", 0.5003, 0.8335, 0.5355], ["Si", 0.4997, 0.3337, 0.5355], ["Si", 0.6668, 0.6671, 0.5358], ["Si", 0.8338, 0.0005, 0.5357], ["Si", 0.6668, 0.167, 0.5357], ["Si", 0.8337, 0.5003, 0.5355], ["Si", 0.0005, 0.8342, 0.5358], ["Si", 0.0007, 0.3338, 0.5358], ["C", 0.1667, 0.5, 0.5221], ["C", 0.3333, 0.8333, 0.5221], ["C", 0.1667, 1.0, 0.5221], ["C", 0.3333, 0.3333, 0.5221], ["C", 0.5, 0.6667, 0.5221], ["C", 0.5, 0.1667, 0.5221], ["C", 0.6667, 0.5, 0.5221], ["C", 0.8333, 0.8333, 0.5221], ["C", 0.6667, 1.0, 0.5221], ["C", 0.8333, 0.3333, 0.5221], ["C", 0.0, 0.6667, 0.5221], ["C", 0.0, 0.1667, 0.5221], ["Si", 0.1667, 0.5, 0.4813], ["Si", 0.3333, 0.8333, 0.4813], ["Si", 0.1667, 1.0, 0.4813], ["Si", 0.3333, 0.3333, 0.4813], ["Si", 0.5, 0.6667, 0.4813], ["Si", 0.5, 0.1667, 0.4813], ["Si", 0.6667, 0.5, 0.4813], ["Si", 0.8333, 0.8333, 0.4813], ["Si", 0.6667, 1.0, 0.4813], ["Si", 0.8333, 0.3333, 0.4813], ["Si", 0.0, 0.6667, 0.4813], ["Si", 0.0, 0.1667, 0.4813], ["C", 0.1667, 0.6667, 0.4678], ["C", 0.3333, 0.0, 0.4678], ["C", 0.1667, 0.1667, 0.4678], ["C", 0.3333, 0.5, 0.4678], ["C", 0.5, 0.8333, 0.4678], ["C", 0.5, 0.3333, 0.4678], ["C", 0.6667, 0.6667, 0.4678], ["C", 0.8333, 0.0, 0.4678], ["C", 0.6667, 0.1667, 0.4678], ["C", 0.8333, 0.5, 0.4678], ["C", 0.0, 0.8333, 0.4678], ["C", 0.0, 0.3333, 0.4678], ["Si", 0.1667, 0.6667, 0.4271], ["Si", 0.3333, 0.0, 0.4271], ["Si", 0.1667, 0.1667, 0.4271], ["Si", 0.3333, 0.5, 0.4271], ["Si", 0.5, 0.8333, 0.4271], ["Si", 0.5, 0.3333, 0.4271], ["Si", 0.6667, 0.6667, 0.4271], ["Si", 0.8333, 0.0, 0.4271], ["Si", 0.6667, 0.1667, 0.4271], ["Si", 0.8333, 0.5, 0.4271], ["Si", 0.0, 0.8333, 0.4271], ["Si", 0.0, 0.3333, 0.4271], ["C", 1.0, 0.5, 0.4137], ["C", 0.1667, 0.8333, 0.4137], ["C", 0.0, 0.0, 0.4137], ["C", 0.1667, 0.3333, 0.4137], ["C", 0.3333, 0.6667, 0.4137], ["C", 0.3333, 0.1667, 0.4137], ["C", 0.5, 0.5, 0.4137], ["C", 0.6667, 0.8333, 0.4137], ["C", 0.5, 1.0, 0.4137], ["C", 0.6667, 0.3333, 0.4137], ["C", 0.8333, 0.6667, 0.4137], ["C", 0.8333, 0.1667, 0.4137], ["Si", 1.0, 0.5, 0.373], ["Si", 0.1667, 0.8333, 0.373], ["Si", 0.0, 0.0, 0.373], ["Si", 0.1667, 0.3333, 0.373], ["Si", 0.3333, 0.6667, 0.373], ["Si", 0.3333, 0.1667, 0.373], ["Si", 0.5, 0.5, 0.373], ["Si", 0.6667, 0.8333, 0.373], ["Si", 0.5, 1.0, 0.373], ["Si", 0.6667, 0.3333, 0.373], ["Si", 0.8333, 0.6667, 0.373], ["Si", 0.8333, 0.1667, 0.373], ["C", 0.1667, 0.6667, 0.3594], ["C", 0.3333, 0.0, 0.3594], ["C", 0.1667, 0.1667, 0.3594], ["C", 0.3333, 0.5, 0.3594], ["C", 0.5, 0.8333, 0.3594], ["C", 0.5, 0.3333, 0.3594], ["C", 0.6667, 0.6667, 0.3594], ["C", 0.8333, 0.0, 0.3594], ["C", 0.6667, 0.1667, 0.3594], ["C", 0.8333, 0.5, 0.3594], ["C", 0.0, 0.8333, 0.3594], ["C", 0.0, 0.3333, 0.3594], ["H", 0.1667, 0.6667, 0.3364], ["H", 0.3333, 0.0, 0.3364], ["H", 0.1667, 0.1667, 0.3364], ["H", 0.3333, 0.5, 0.3364], ["H", 0.5, 0.8333, 0.3364], ["H", 0.5, 0.3333, 0.3364], ["H", 0.6667, 0.6667, 0.3364], ["H", 0.8333, 0.0, 0.3364], ["H", 0.6667, 0.1667, 0.3364], ["H", 0.8333, 0.5, 0.3364], ["H", 0.0, 0.8333, 0.3364], ["H", 0.0, 0.3333, 0.3364], ["Si", 0.9981, 0.4993, 0.9978], ["Si", 0.1648, 0.8339, 0.9983], ["Si", 0.9978, 0.0021, 0.998], ["Si", 0.1691, 0.3376, 0.0004], ["Si", 0.335, 0.6695, 0.0014], ["Si", 0.3322, 0.1667, 0.9994], ["Si", 0.4994, 0.5015, 0.9999], ["Si", 0.6656, 0.8319, 0.0017], ["Si", 0.5014, 0.9987, 0.9989], ["Si", 0.6622, 0.3289, 0.0007], ["Si", 0.8311, 0.6692, 0.0002], ["Si", 0.8321, 0.1664, 0.9999], ["C", 0.1648, 0.6675, 0.0127], ["C", 0.3334, 0.9999, 0.012], ["C", 0.1662, 0.1672, 0.0128], ["C", 0.3342, 0.5023, 0.014], ["C", 0.5008, 0.8355, 0.0142], ["C", 0.4974, 0.3325, 0.0133], ["C", 0.6655, 0.6657, 0.0142], ["C", 0.8329, 0.9998, 0.0137], ["C", 0.6646, 0.1647, 0.0135], ["C", 0.8307, 0.4996, 0.0124], ["C", 0.9997, 0.8354, 0.0124], ["C", 0.0002, 0.3349, 0.0131], ["Si", 0.1658, 0.6667, 0.0537], ["Si", 0.3333, 0.9999, 0.0536], ["Si", 0.1664, 0.1665, 0.0538], ["Si", 0.3334, 0.5002, 0.0544], ["Si", 0.5003, 0.8343, 0.0545], ["Si", 0.4992, 0.333, 0.0541], ["Si", 0.6665, 0.6663, 0.0545], ["Si", 0.8338, 0.0002, 0.0541], ["Si", 0.6661, 0.166, 0.0542], ["Si", 0.8332, 0.5, 0.0537], ["Si", 0.0001, 0.8339, 0.0536], ["Si", 0.0002, 0.334, 0.0538], ["C", 0.1667, 0.5, 0.0676], ["C", 0.3333, 0.8333, 0.0676], ["C", 0.1667, 1.0, 0.0676], ["C", 0.3333, 0.3333, 0.0676], ["C", 0.5, 0.6667, 0.0676], ["C", 0.5, 0.1667, 0.0676], ["C", 0.6667, 0.5, 0.0676], ["C", 0.8333, 0.8333, 0.0676], ["C", 0.6667, 1.0, 0.0676], ["C", 0.8333, 0.3333, 0.0676], ["C", 0.0, 0.6667, 0.0676], ["C", 0.0, 0.1667, 0.0676], ["Si", 0.1667, 0.5, 0.1084], ["Si", 0.3333, 0.8333, 0.1084], ["Si", 0.1667, 1.0, 0.1084], ["Si", 0.3333, 0.3333, 0.1084], ["Si", 0.5, 0.6667, 0.1084], ["Si", 0.5, 0.1667, 0.1084], ["Si", 0.6667, 0.5, 0.1084], ["Si", 0.8333, 0.8333, 0.1084], ["Si", 0.6667, 1.0, 0.1084], ["Si", 0.8333, 0.3333, 0.1084], ["Si", 0.0, 0.6667, 0.1084], ["Si", 0.0, 0.1667, 0.1084], ["C", 0.1667, 0.6667, 0.1219], ["C", 0.3333, 0.0, 0.1219], ["C", 0.1667, 0.1667, 0.1219], ["C", 0.3333, 0.5, 0.1219], ["C", 0.5, 0.8333, 0.1219], ["C", 0.5, 0.3333, 0.1219], ["C", 0.6667, 0.6667, 0.1219], ["C", 0.8333, 0.0, 0.1219], ["C", 0.6667, 0.1667, 0.1219], ["C", 0.8333, 0.5, 0.1219], ["C", 0.0, 0.8333, 0.1219], ["C", 0.0, 0.3333, 0.1219], ["Si", 0.1667, 0.6667, 0.1626], ["Si", 0.3333, 0.0, 0.1626], ["Si", 0.1667, 0.1667, 0.1626], ["Si", 0.3333, 0.5, 0.1626], ["Si", 0.5, 0.8333, 0.1626], ["Si", 0.5, 0.3333, 0.1626], ["Si", 0.6667, 0.6667, 0.1626], ["Si", 0.8333, 0.0, 0.1626], ["Si", 0.6667, 0.1667, 0.1626], ["Si", 0.8333, 0.5, 0.1626], ["Si", 0.0, 0.8333, 0.1626], ["Si", 0.0, 0.3333, 0.1626], ["C", 1.0, 0.5, 0.176], ["C", 0.1667, 0.8333, 0.176], ["C", 0.0, 0.0, 0.176], ["C", 0.1667, 0.3333, 0.176], ["C", 0.3333, 0.6667, 0.176], ["C", 0.3333, 0.1667, 0.176], ["C", 0.5, 0.5, 0.176], ["C", 0.6667, 0.8333, 0.176], ["C", 0.5, 1.0, 0.176], ["C", 0.6667, 0.3333, 0.176], ["C", 0.8333, 0.6667, 0.176], ["C", 0.8333, 0.1667, 0.176], ["Si", 1.0, 0.5, 0.2167], ["Si", 0.1667, 0.8333, 0.2167], ["Si", 0.0, 0.0, 0.2167], ["Si", 0.1667, 0.3333, 0.2167], ["Si", 0.3333, 0.6667, 0.2167], ["Si", 0.3333, 0.1667, 0.2167], ["Si", 0.5, 0.5, 0.2167], ["Si", 0.6667, 0.8333, 0.2167], ["Si", 0.5, 1.0, 0.2167], ["Si", 0.6667, 0.3333, 0.2167], ["Si", 0.8333, 0.6667, 0.2167], ["Si", 0.8333, 0.1667, 0.2167], ["C", 0.1667, 0.6667, 0.2303], ["C", 0.3333, 0.0, 0.2303], ["C", 0.1667, 0.1667, 0.2303], ["C", 0.3333, 0.5, 0.2303], ["C", 0.5, 0.8333, 0.2303], ["C", 0.5, 0.3333, 0.2303], ["C", 0.6667, 0.6667, 0.2303], ["C", 0.8333, 0.0, 0.2303], ["C", 0.6667, 0.1667, 0.2303], ["C", 0.8333, 0.5, 0.2303], ["C", 0.0, 0.8333, 0.2303], ["C", 0.0, 0.3333, 0.2303], ["H", 0.1667, 0.6667, 0.2533], ["H", 0.3333, 0.0, 0.2533], ["H", 0.1667, 0.1667, 0.2533], ["H", 0.3333, 0.5, 0.2533], ["H", 0.5, 0.8333, 0.2533], ["H", 0.5, 0.3333, 0.2533], ["H", 0.6667, 0.6667, 0.2533], ["H", 0.8333, 0.0, 0.2533], ["H", 0.6667, 0.1667, 0.2533], ["H", 0.8333, 0.5, 0.2533], ["H", 0.0, 0.8333, 0.2533], ["H", 0.0, 0.3333, 0.2533], ["O", 0.8416, 0.6764, 0.6245], ["O", 0.6579, 0.8177, 0.9665], ["Sc", 0.6547, 0.5012, 0.7591], ["Sc", 0.3302, 0.5339, 0.7186], ["Sc", 0.5115, 0.8411, 0.6505], ["O", 0.9825, 0.8564, 0.9103], ["Sc", 0.1928, 0.6486, 0.7604], ["O", 0.5713, 0.4735, 0.8538], ["Sc", 0.5156, 0.8747, 0.7121], ["Sc", 0.5191, 0.8315, 0.9388], ["Sc", 0.9766, 0.7118, 0.8836], ["Sc", 0.1777, 0.1774, 0.6553], ["O", 0.1559, 0.8003, 0.7863], ["O", 0.8466, 0.8558, 0.6794], ["O", 0.7126, 0.8889, 0.7312], ["O", 0.1794, 0.0014, 0.6727], ["O", 0.2162, 0.2677, 0.8417], ["Sc", 0.6653, 0.2124, 0.71], ["O", 0.8605, 0.3726, 0.6868], ["O", 0.0635, 0.9478, 0.7311], ["O", 0.3334, 0.0054, 0.9119], ["O", 0.4925, 0.4965, 0.965], ["O", 0.3737, 0.717, 0.738], ["O", 0.17, 0.1975, 0.9136], ["Sc", 0.2464, 0.6443, 0.8765], ["N", 0.8398, 0.1796, 0.6268], ["O", 0.3349, 0.6706, 0.6259], ["O", 0.5071, 0.9949, 0.9627], ["O", 0.0265, 0.7041, 0.6774], ["O", 0.3502, 0.3454, 0.6736], ["O", 0.352, 0.6961, 0.9125], ["O", 0.6542, 0.3182, 0.9651], ["N", 0.5531, 0.0436, 0.736], ["O", 0.6648, 0.3447, 0.6242], ["Sc", 0.9188, 0.315, 0.8256], ["O", 0.1933, 0.7826, 0.8564], ["O", 0.6566, 0.9927, 0.6768], ["Sc", 0.9135, 0.3964, 0.8887], ["O", 0.666, 0.2049, 0.9012], ["O", 0.6722, 0.8523, 0.6253], ["O", 0.8217, 0.6721, 0.9642], ["O", 0.7512, 0.3927, 0.739], ["O", 0.7085, 0.9117, 0.9142], ["O", 0.5023, 0.501, 0.6257], ["Sc", 0.0258, 0.3412, 0.7013], ["O", 0.4885, 0.989, 0.6247], ["Sc", 0.1772, 0.6669, 0.9424], ["Sc", 0.5452, 0.3795, 0.657], ["N", 0.9947, 0.0051, 0.9607], ["N", 0.994, 0.5064, 0.9608], ["Sc", 0.3377, 0.5025, 0.6521], ["O", 0.8073, 0.5139, 0.9016], ["O", 0.3345, 0.1669, 0.9627], ["O", 0.0777, 0.6078, 0.9019], ["O", 0.804, 0.6735, 0.7327], ["O", 0.0369, 0.5024, 0.798], ["O", 0.9077, 0.6971, 0.8443], ["Sc", 0.1685, 0.8607, 0.7063], ["O", 0.8247, 0.2102, 0.789], ["O", 0.0056, 0.1517, 0.6821], ["Sc", 0.7121, 0.0479, 0.7579], ["O", 0.1689, 0.8354, 0.6261], ["Sc", 0.8298, 0.0233, 0.6524], ["Sc", 0.6606, 0.6733, 0.7037], ["O", 0.4921, 0.6829, 0.6819], ["Sc", 0.9794, 0.8235, 0.6504], ["Sc", 0.0573, 0.6849, 0.8185], ["Sc", 0.8309, 0.3428, 0.6443], ["Sc", 0.986, 0.7764, 0.7596], ["Sc", 0.0016, 0.1975, 0.9424], ["O", 0.0071, 0.5098, 0.625], ["O", 0.3382, 0.17, 0.6259], ["Sc", 0.8745, 0.5595, 0.7073], ["O", 0.8408, 0.6207, 0.7883], ["N", 0.1269, 0.4413, 0.7401], ["Sc", 0.1616, 0.6526, 0.6555], ["O", 0.8337, 0.1655, 0.9654], ["O", 0.3405, 0.8519, 0.6782], ["Sc", 0.0867, 0.2393, 0.873], ["O", 0.0935, 0.4384, 0.8626], ["O", 0.1801, 0.3411, 0.9648], ["N", 0.1904, 0.5089, 0.679], ["O", 0.8528, 0.1947, 0.7304], ["Sc", 0.8241, 0.8425, 0.9391], ["O", 0.5205, 0.9313, 0.8697], ["O", 0.6943, 0.5266, 0.6826], ["Sc", 0.9243, 0.3717, 0.7602], ["Sc", 0.4105, 0.3157, 0.8307], ["Sc", 0.7325, 0.5247, 0.8252], ["Sc", 0.3532, 0.3451, 0.9393], ["Sc", 0.918, 0.9881, 0.7132], ["O", 0.5564, 0.4115, 0.797], ["Sc", 0.1596, 0.0024, 0.9334], ["O", 0.1835, 0.3335, 0.6256], ["O", 0.0015, 0.0078, 0.6264], ["O", 0.4976, 0.3239, 0.9159], ["Sc", 0.3687, 0.0316, 0.6537], ["Sc", 0.8103, 0.4964, 0.9456], ["O", 0.3457, 0.6843, 0.9664], ["Sc", 0.6084, 0.3466, 0.8805], ["O", 0.8064, 0.3927, 0.8479], ["O", 0.1666, 0.8373, 0.9624], ["N", 0.0651, 0.6828, 0.7332], ["O", 0.5127, 0.529, 0.733], ["Sc", 0.72, 0.0557, 0.8844], ["O", 0.4524, 0.1824, 0.8535], ["O", 0.5304, 0.1974, 0.6761], ["Sc", 0.5144, 0.1585, 0.9349], ["O", 0.882, 0.152, 0.8531], ["O", 0.9376, 0.2397, 0.9054], ["Sc", 0.3756, 0.9862, 0.8703]]}, "structure_after_r2scan": {"lattice_angstrom": [[9.228, 5.328, 0.0], [-9.228, 5.328, 0.0], [0.0, 0.0, 46.471]], "sites_fractional": [["Si", 0.0028, 0.5026, 0.5891], ["Si", 0.1679, 0.8347, 0.5905], ["Si", 0.0006, 0.0015, 0.5899], ["Si", 0.169, 0.3336, 0.5903], ["Si", 0.3347, 0.6677, 0.5895], ["Si", 0.3354, 0.1682, 0.59], ["Si", 0.5027, 0.5017, 0.5905], ["Si", 0.6695, 0.8361, 0.5898], ["Si", 0.5003, 0.9998, 0.5894], ["Si", 0.6655, 0.3349, 0.5887], ["Si", 0.8345, 0.6673, 0.5899], ["Si", 0.8355, 0.1697, 0.5906], ["C", 0.1691, 0.6693, 0.5765], ["C", 0.334, 0.0011, 0.5766], ["C", 0.1679, 0.1669, 0.5767], ["C", 0.3351, 0.5015, 0.5768], ["C", 0.5013, 0.8336, 0.5763], ["C", 0.4995, 0.3347, 0.5761], ["C", 0.6678, 0.6683, 0.5767], ["C", 0.8352, 0.002, 0.5765], ["C", 0.6666, 0.1673, 0.5764], ["C", 0.8347, 0.5007, 0.576], ["C", 0.002, 0.8353, 0.5766], ["C", 0.0034, 0.3357, 0.5765], ["Si", 0.1671, 0.6671, 0.5356], ["Si", 0.3332, 0.0002, 0.5358], ["Si", 0.1667, 0.1664, 0.5358], ["Si", 0.3336, 0.5002, 0.5358], ["Si", 0.5002, 0.8331, 0.5356], ["Si", 0.4996, 0.3334, 0.5355], ["Si", 0.6667, 0.6669, 0.5359], ["Si", 0.8337, 0.0003, 0.5357], ["Si", 0.6666, 0.1666, 0.5357], ["Si", 0.8335, 0.5, 0.5355], ["Si", 0.0005, 0.8339, 0.5358], ["Si", 0.0006, 0.3336, 0.5358], ["C", 0.1667, 0.5, 0.5221], ["C", 0.3333, 0.8333, 0.5221], ["C", 0.1667, 1.0, 0.5221], ["C", 0.3333, 0.3333, 0.5221], ["C", 0.5, 0.6667, 0.5221], ["C", 0.5, 0.1667, 0.5221], ["C", 0.6667, 0.5, 0.5221], ["C", 0.8333, 0.8333, 0.5221], ["C", 0.6667, 1.0, 0.5221], ["C", 0.8333, 0.3333, 0.5221], ["C", 0.0, 0.6667, 0.5221], ["C", 0.0, 0.1667, 0.5221], ["Si", 0.1667, 0.5, 0.4813], ["Si", 0.3333, 0.8333, 0.4813], ["Si", 0.1667, 1.0, 0.4813], ["Si", 0.3333, 0.3333, 0.4813], ["Si", 0.5, 0.6667, 0.4813], ["Si", 0.5, 0.1667, 0.4813], ["Si", 0.6667, 0.5, 0.4813], ["Si", 0.8333, 0.8333, 0.4813], ["Si", 0.6667, 1.0, 0.4813], ["Si", 0.8333, 0.3333, 0.4813], ["Si", 0.0, 0.6667, 0.4813], ["Si", 0.0, 0.1667, 0.4813], ["C", 0.1667, 0.6667, 0.4678], ["C", 0.3333, 0.0, 0.4678], ["C", 0.1667, 0.1667, 0.4678], ["C", 0.3333, 0.5, 0.4678], ["C", 0.5, 0.8333, 0.4678], ["C", 0.5, 0.3333, 0.4678], ["C", 0.6667, 0.6667, 0.4678], ["C", 0.8333, 0.0, 0.4678], ["C", 0.6667, 0.1667, 0.4678], ["C", 0.8333, 0.5, 0.4678], ["C", 0.0, 0.8333, 0.4678], ["C", 0.0, 0.3333, 0.4678], ["Si", 0.1667, 0.6667, 0.4271], ["Si", 0.3333, 0.0, 0.4271], ["Si", 0.1667, 0.1667, 0.4271], ["Si", 0.3333, 0.5, 0.4271], ["Si", 0.5, 0.8333, 0.4271], ["Si", 0.5, 0.3333, 0.4271], ["Si", 0.6667, 0.6667, 0.4271], ["Si", 0.8333, 0.0, 0.4271], ["Si", 0.6667, 0.1667, 0.4271], ["Si", 0.8333, 0.5, 0.4271], ["Si", 0.0, 0.8333, 0.4271], ["Si", 0.0, 0.3333, 0.4271], ["C", 1.0, 0.5, 0.4137], ["C", 0.1667, 0.8333, 0.4137], ["C", 0.0, 0.0, 0.4137], ["C", 0.1667, 0.3333, 0.4137], ["C", 0.3333, 0.6667, 0.4137], ["C", 0.3333, 0.1667, 0.4137], ["C", 0.5, 0.5, 0.4137], ["C", 0.6667, 0.8333, 0.4137], ["C", 0.5, 1.0, 0.4137], ["C", 0.6667, 0.3333, 0.4137], ["C", 0.8333, 0.6667, 0.4137], ["C", 0.8333, 0.1667, 0.4137], ["Si", 1.0, 0.5, 0.373], ["Si", 0.1667, 0.8333, 0.373], ["Si", 0.0, 0.0, 0.373], ["Si", 0.1667, 0.3333, 0.373], ["Si", 0.3333, 0.6667, 0.373], ["Si", 0.3333, 0.1667, 0.373], ["Si", 0.5, 0.5, 0.373], ["Si", 0.6667, 0.8333, 0.373], ["Si", 0.5, 1.0, 0.373], ["Si", 0.6667, 0.3333, 0.373], ["Si", 0.8333, 0.6667, 0.373], ["Si", 0.8333, 0.1667, 0.373], ["C", 0.1667, 0.6667, 0.3594], ["C", 0.3333, 0.0, 0.3594], ["C", 0.1667, 0.1667, 0.3594], ["C", 0.3333, 0.5, 0.3594], ["C", 0.5, 0.8333, 0.3594], ["C", 0.5, 0.3333, 0.3594], ["C", 0.6667, 0.6667, 0.3594], ["C", 0.8333, 0.0, 0.3594], ["C", 0.6667, 0.1667, 0.3594], ["C", 0.8333, 0.5, 0.3594], ["C", 0.0, 0.8333, 0.3594], ["C", 0.0, 0.3333, 0.3594], ["H", 0.1667, 0.6667, 0.3364], ["H", 0.3333, 0.0, 0.3364], ["H", 0.1667, 0.1667, 0.3364], ["H", 0.3333, 0.5, 0.3364], ["H", 0.5, 0.8333, 0.3364], ["H", 0.5, 0.3333, 0.3364], ["H", 0.6667, 0.6667, 0.3364], ["H", 0.8333, 0.0, 0.3364], ["H", 0.6667, 0.1667, 0.3364], ["H", 0.8333, 0.5, 0.3364], ["H", 0.0, 0.8333, 0.3364], ["H", 0.0, 0.3333, 0.3364], ["Si", 0.9973, 0.4972, 0.998], ["Si", 0.1641, 0.8317, 0.9986], ["Si", 0.9961, 0.9987, 0.9982], ["Si", 0.1677, 0.3347, 0.0004], ["Si", 0.3336, 0.6669, 0.0015], ["Si", 0.3312, 0.164, 0.9996], ["Si", 0.498, 0.4988, 0.9997], ["Si", 0.6644, 0.8294, 0.0018], ["Si", 0.5005, 0.9964, 0.9992], ["Si", 0.6611, 0.3265, 0.0006], ["Si", 0.8295, 0.6661, 0.0001], ["Si", 0.831, 0.164, 1.0], ["C", 0.1641, 0.6656, 0.0128], ["C", 0.3327, 0.9978, 0.0121], ["C", 0.1652, 0.1649, 0.0127], ["C", 0.3329, 0.5, 0.0139], ["C", 0.4997, 0.833, 0.0142], ["C", 0.4967, 0.3304, 0.0133], ["C", 0.6644, 0.6634, 0.0142], ["C", 0.8315, 0.9977, 0.0137], ["C", 0.664, 0.163, 0.0135], ["C", 0.8296, 0.4974, 0.0124], ["C", 0.9985, 0.8325, 0.0125], ["C", 0.9993, 0.3326, 0.0131], ["Si", 0.1656, 0.6662, 0.0537], ["Si", 0.3333, 0.9995, 0.0536], ["Si", 0.1661, 0.166, 0.0537], ["Si", 0.3332, 0.4998, 0.0543], ["Si", 0.5001, 0.8338, 0.0545], ["Si", 0.4991, 0.3327, 0.054], ["Si", 0.6662, 0.6657, 0.0544], ["Si", 0.8335, 0.9997, 0.0541], ["Si", 0.666, 0.1656, 0.0541], ["Si", 0.8328, 0.4995, 0.0537], ["Si", 0.9998, 0.8333, 0.0536], ["Si", 0.0001, 0.3336, 0.0538], ["C", 0.1667, 0.5, 0.0676], ["C", 0.3333, 0.8333, 0.0676], ["C", 0.1667, 1.0, 0.0676], ["C", 0.3333, 0.3333, 0.0676], ["C", 0.5, 0.6667, 0.0676], ["C", 0.5, 0.1667, 0.0676], ["C", 0.6667, 0.5, 0.0676], ["C", 0.8333, 0.8333, 0.0676], ["C", 0.6667, 1.0, 0.0676], ["C", 0.8333, 0.3333, 0.0676], ["C", 0.0, 0.6667, 0.0676], ["C", 0.0, 0.1667, 0.0676], ["Si", 0.1667, 0.5, 0.1084], ["Si", 0.3333, 0.8333, 0.1084], ["Si", 0.1667, 1.0, 0.1084], ["Si", 0.3333, 0.3333, 0.1084], ["Si", 0.5, 0.6667, 0.1084], ["Si", 0.5, 0.1667, 0.1084], ["Si", 0.6667, 0.5, 0.1084], ["Si", 0.8333, 0.8333, 0.1084], ["Si", 0.6667, 1.0, 0.1084], ["Si", 0.8333, 0.3333, 0.1084], ["Si", 0.0, 0.6667, 0.1084], ["Si", 0.0, 0.1667, 0.1084], ["C", 0.1667, 0.6667, 0.1219], ["C", 0.3333, 0.0, 0.1219], ["C", 0.1667, 0.1667, 0.1219], ["C", 0.3333, 0.5, 0.1219], ["C", 0.5, 0.8333, 0.1219], ["C", 0.5, 0.3333, 0.1219], ["C", 0.6667, 0.6667, 0.1219], ["C", 0.8333, 0.0, 0.1219], ["C", 0.6667, 0.1667, 0.1219], ["C", 0.8333, 0.5, 0.1219], ["C", 0.0, 0.8333, 0.1219], ["C", 0.0, 0.3333, 0.1219], ["Si", 0.1667, 0.6667, 0.1626], ["Si", 0.3333, 0.0, 0.1626], ["Si", 0.1667, 0.1667, 0.1626], ["Si", 0.3333, 0.5, 0.1626], ["Si", 0.5, 0.8333, 0.1626], ["Si", 0.5, 0.3333, 0.1626], ["Si", 0.6667, 0.6667, 0.1626], ["Si", 0.8333, 0.0, 0.1626], ["Si", 0.6667, 0.1667, 0.1626], ["Si", 0.8333, 0.5, 0.1626], ["Si", 0.0, 0.8333, 0.1626], ["Si", 0.0, 0.3333, 0.1626], ["C", 1.0, 0.5, 0.176], ["C", 0.1667, 0.8333, 0.176], ["C", 0.0, 0.0, 0.176], ["C", 0.1667, 0.3333, 0.176], ["C", 0.3333, 0.6667, 0.176], ["C", 0.3333, 0.1667, 0.176], ["C", 0.5, 0.5, 0.176], ["C", 0.6667, 0.8333, 0.176], ["C", 0.5, 1.0, 0.176], ["C", 0.6667, 0.3333, 0.176], ["C", 0.8333, 0.6667, 0.176], ["C", 0.8333, 0.1667, 0.176], ["Si", 1.0, 0.5, 0.2167], ["Si", 0.1667, 0.8333, 0.2167], ["Si", 0.0, 0.0, 0.2167], ["Si", 0.1667, 0.3333, 0.2167], ["Si", 0.3333, 0.6667, 0.2167], ["Si", 0.3333, 0.1667, 0.2167], ["Si", 0.5, 0.5, 0.2167], ["Si", 0.6667, 0.8333, 0.2167], ["Si", 0.5, 1.0, 0.2167], ["Si", 0.6667, 0.3333, 0.2167], ["Si", 0.8333, 0.6667, 0.2167], ["Si", 0.8333, 0.1667, 0.2167], ["C", 0.1667, 0.6667, 0.2303], ["C", 0.3333, 0.0, 0.2303], ["C", 0.1667, 0.1667, 0.2303], ["C", 0.3333, 0.5, 0.2303], ["C", 0.5, 0.8333, 0.2303], ["C", 0.5, 0.3333, 0.2303], ["C", 0.6667, 0.6667, 0.2303], ["C", 0.8333, 0.0, 0.2303], ["C", 0.6667, 0.1667, 0.2303], ["C", 0.8333, 0.5, 0.2303], ["C", 0.0, 0.8333, 0.2303], ["C", 0.0, 0.3333, 0.2303], ["H", 0.1667, 0.6667, 0.2533], ["H", 0.3333, 0.0, 0.2533], ["H", 0.1667, 0.1667, 0.2533], ["H", 0.3333, 0.5, 0.2533], ["H", 0.5, 0.8333, 0.2533], ["H", 0.5, 0.3333, 0.2533], ["H", 0.6667, 0.6667, 0.2533], ["H", 0.8333, 0.0, 0.2533], ["H", 0.6667, 0.1667, 0.2533], ["H", 0.8333, 0.5, 0.2533], ["H", 0.0, 0.8333, 0.2533], ["H", 0.0, 0.3333, 0.2533], ["O", 0.84, 0.6723, 0.6245], ["O", 0.657, 0.8149, 0.9666], ["Sc", 0.6513, 0.4775, 0.7581], ["Sc", 0.3297, 0.5191, 0.7187], ["Sc", 0.5111, 0.8383, 0.6507], ["O", 0.9796, 0.8447, 0.9107], ["Sc", 0.1863, 0.6339, 0.7597], ["O", 0.5649, 0.4568, 0.8526], ["Sc", 0.5069, 0.8566, 0.7122], ["Sc", 0.5154, 0.8248, 0.9393], ["Sc", 0.9726, 0.7014, 0.8832], ["Sc", 0.1767, 0.1733, 0.6544], ["O", 0.1486, 0.782, 0.7863], ["O", 0.8427, 0.8508, 0.6796], ["O", 0.7044, 0.8679, 0.731], ["O", 0.1773, 0.9971, 0.6727], ["O", 0.2124, 0.2555, 0.8418], ["Sc", 0.6643, 0.1888, 0.7075], ["O", 0.8595, 0.3578, 0.6866], ["O", 0.0515, 0.9352, 0.7311], ["O", 0.3303, 0.9958, 0.9121], ["O", 0.4901, 0.4914, 0.9648], ["O", 0.3713, 0.6998, 0.739], ["O", 0.1664, 0.1899, 0.9138], ["Sc", 0.2391, 0.6331, 0.8767], ["N", 0.8388, 0.1779, 0.6269], ["O", 0.3354, 0.6681, 0.626], ["O", 0.5054, 0.9902, 0.963], ["O", 0.0232, 0.6975, 0.6773], ["O", 0.3485, 0.3418, 0.6737], ["O", 0.3481, 0.6912, 0.9124], ["O", 0.6533, 0.3153, 0.9649], ["N", 0.5535, 0.0297, 0.736], ["O", 0.6636, 0.3407, 0.6241], ["Sc", 0.918, 0.2965, 0.8251], ["O", 0.1854, 0.769, 0.8565], ["O", 0.6561, 0.9921, 0.6778], ["Sc", 0.9084, 0.3856, 0.8876], ["O", 0.6593, 0.1926, 0.9011], ["O", 0.6705, 0.8492, 0.6254], ["O", 0.819, 0.6661, 0.9641], ["O", 0.7539, 0.3732, 0.7384], ["O", 0.7036, 0.9029, 0.9142], ["O", 0.5015, 0.4976, 0.6257], ["Sc", 0.0268, 0.3319, 0.6999], ["O", 0.4876, 0.9844, 0.6248], ["Sc", 0.1749, 0.6632, 0.9423], ["Sc", 0.5432, 0.3735, 0.6568], ["N", 0.9914, 0.999, 0.9608], ["N", 0.9926, 0.5043, 0.961], ["Sc", 0.3378, 0.4988, 0.6519], ["O", 0.8024, 0.5018, 0.9009], ["O", 0.3321, 0.1615, 0.9629], ["O", 0.0715, 0.5959, 0.9019], ["O", 0.7992, 0.6532, 0.7332], ["O", 0.0329, 0.4823, 0.7969], ["O", 0.8984, 0.6764, 0.8441], ["Sc", 0.1621, 0.8552, 0.7059], ["O", 0.8233, 0.1869, 0.7889], ["O", 0.0054, 0.1454, 0.6809], ["Sc", 0.7087, 0.0267, 0.7578], ["O", 0.1681, 0.8333, 0.6263], ["Sc", 0.8291, 0.0199, 0.6518], ["Sc", 0.6623, 0.665, 0.7039], ["O", 0.492, 0.6778, 0.6824], ["Sc", 0.9752, 0.818, 0.6506], ["Sc", 0.0457, 0.6621, 0.8177], ["Sc", 0.8303, 0.3417, 0.6441], ["Sc", 0.9807, 0.7631, 0.7595], ["Sc", 0.9985, 0.1912, 0.9425], ["O", 0.0055, 0.5073, 0.6249], ["O", 0.3384, 0.1674, 0.626], ["Sc", 0.874, 0.5453, 0.7072], ["O", 0.8392, 0.601, 0.7883], ["N", 0.123, 0.4268, 0.7395], ["Sc", 0.161, 0.6498, 0.655], ["O", 0.8331, 0.1624, 0.9654], ["O", 0.3388, 0.8463, 0.6782], ["Sc", 0.0835, 0.2279, 0.8734], ["O", 0.0907, 0.427, 0.8621], ["O", 0.1767, 0.3352, 0.9647], ["N", 0.1891, 0.5054, 0.6788], ["O", 0.8587, 0.1681, 0.73], ["Sc", 0.8208, 0.8347, 0.9393], ["O", 0.5158, 0.9201, 0.8689], ["O", 0.697, 0.519, 0.6821], ["Sc", 0.9217, 0.3469, 0.7597], ["Sc", 0.4042, 0.298, 0.8298], ["Sc", 0.7261, 0.5025, 0.8246], ["Sc", 0.3496, 0.3381, 0.9397], ["Sc", 0.9117, 0.9869, 0.7134], ["O", 0.5524, 0.3899, 0.7962], ["Sc", 0.1567, 0.9943, 0.9338], ["O", 0.1833, 0.331, 0.6256], ["O", 0.9996, 0.0036, 0.6263], ["O", 0.4927, 0.3153, 0.9159], ["Sc", 0.3649, 0.025, 0.6533], ["Sc", 0.8095, 0.4912, 0.9452], ["O", 0.3421, 0.6807, 0.9663], ["Sc", 0.6002, 0.3337, 0.8807], ["O", 0.8028, 0.374, 0.8465], ["O", 0.1655, 0.834, 0.9626], ["N", 0.0642, 0.676, 0.7326], ["O", 0.5116, 0.5122, 0.7324], ["Sc", 0.7144, 0.0431, 0.884], ["O", 0.4456, 0.1683, 0.8537], ["O", 0.5281, 0.1903, 0.6758], ["Sc", 0.5112, 0.151, 0.9352], ["O", 0.8804, 0.137, 0.8533], ["O", 0.9343, 0.2327, 0.9052], ["Sc", 0.3695, 0.9729, 0.8704]]}, "definitions": "The barrier for holes is the channel's valence edge less the insulator's, and that for electrons is the insulator's conduction edge less the channel's. By our own rule, the glass's valence edge passes over one filled level for every 20 anions, which in oxides usually puts it 0.2 to 0.7 eV under the highest, and with nitrogen can put it further. Its conduction edge passes over up to as many empty levels that are spread over fewer than ten atoms.", "run_times": ["r²SCAN and HSE06 on the channel's crystal (8 atoms): 8 s on 16 vCPUs (Intel Xeon).", "melt, quench and vibrations of the glass with PET-MAD, 6 runs (107 atoms): 2,250 to 2,379 s each on 4 vCPUs (AMD EPYC).", "r²SCAN relaxation of the glass in the DFT code, 6 runs (107 atoms): 133 to 619 s each on 16 vCPUs (AMD EPYC, Intel Xeon).", "levels of the glass in the DFT code, once with HSE06 and twice with dielectric-dependent PBE0, 6 runs (107 atoms): 190 to 621 s each on 16 vCPUs (AMD EPYC, Intel Xeon).", "melt and quench of the insulator on the channel with PET-MAD, 10 runs (279 atoms): 700 to 2,378 s each on 16 vCPUs (AMD EPYC, Intel Xeon).", "r²SCAN relaxation of the stack in the DFT code, 10 runs (375 atoms): 166 to 859 s each on 16 vCPUs (AMD EPYC, Intel Xeon)."]}